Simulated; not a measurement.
{"formula": "GeI2", "space_group": "R-3m", "property": "electric field gradients and quadrupole couplings", "method": {"name": "r²SCAN+rVV10", "program": "dft", "known_error": "In our tests on 74 crystals, 83 quadrupole couplings of various elements lay typically 10% from the measured ones, and within 25% four times in five, though small ones can be far off."}, "notes": ["The gradients are for atoms at rest. Vzz is the tensor's principal value of largest size. A coupling is the size of eQVzz/h, for the isotope's tabulated quadrupole moment Q (Stone, IAEA, INDC(NDS)-0833, 2021).", "Spin–orbit coupling is left out, which can move the gradients at and beside I. In our tests it moved some heavy elements' by next to nothing, and Bi's in Bi₂Se₃ by over half.", "The remaining notes are on the crystal's structure and ground state.", "The gap of a halide in r²SCAN+rVV10 is typically 25 to 35% too narrow, by our tests.", "With spin–orbit coupling a gap in r²SCAN+rVV10 is usually too narrow, so it needn't be nearer the real one than the gap without."], "values": {"sites": {"Ge": {"Vzz_1e21_V_per_m2": 0.36, "asymmetry": 0.0, "isotope": "73Ge", "quadrupole_coupling_size_MHz": 1.69, "highest_NQR_line_MHz": 0.282}, "I": {"Vzz_1e21_V_per_m2": 1.43, "asymmetry": 0.0, "Vzz_axis": "along c", "isotope": "127I", "quadrupole_coupling_size_MHz": 23.7, "highest_NQR_line_MHz": 7.11}}}, "structure": {"cell": {"a": 4.22, "c": 20.839}, "sites": [["Ge", "3a", 0, 0, 0], ["I", "6c", 0, 0, 0.2494]], "relaxed_in": "r²SCAN+rVV10", "starting_structure": "a calculated one from the Materials Project"}, "ground_state": {"method": "r²SCAN+rVV10", "program": "dft", "energy_above_hull_meV_per_atom": 0, "magnetic_order": "none"}, "notes_on_the_results": {"notes": ["By Löwdin's projections, I's p orbital along the axis of Vzz holds 1.72 electrons, and the two across it 1.70 each on average. These counts move charge from anions to cations, so they compare only between sites with like neighbours, and to about 0.03 electron. In our tests an imbalance of under 0.2 electron followed the gradient poorly.", "The remaining notes are on the crystal's structure and ground state.", "The crystal's relaxation began in space group P-3m1 with 9 atoms in the primitive cell, and ended within 0.03 Å of the higher symmetry of space group R-3m."]}, "run_times": {"this_property": ["r²SCAN+rVV10 single point with electric field gradients (3 atoms, 392 k-points): 7 s on 4 vCPUs (AMD EPYC).", "r²SCAN+rVV10 single point (3 atoms, 392 k-points): 10 s on 4 vCPUs (AMD EPYC).", "Together these used 68 vCPU-seconds."]}}